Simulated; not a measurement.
{"formula": "Ba3Er2P4S16", "space_group": "Pbcn", "property": "the gap in a hybrid that is tuned to an exact condition in this crystal", "method": {"name": "an optimally tuned hybrid, starting from the crystal as relaxed in r²SCAN", "program": "Our DFT code; Quantum ESPRESSO 7.5 and the patched development version 8.0dev_s227 for the tuning; Wannier90 4.0.3", "run_in": "an optimally tuned hybrid", "in_general": "It is a PBE-based variant of Wing et al.'s hybrid (arXiv:2012.03278). Exact exchange has a share 1/ε∞ at long range. At short range it is tuned until removing an electron from a valence Wannier function costs its level's depth. Elements beyond Ni bring spin–orbit coupling. On 16 simple solids' measured cells, ours missed measured gaps by 0.13 eV on average, 0.4 at worst, allowing for omitted zero-point motion. Quantum ESPRESSO gives the energies, Wannier90 the function, pydefect the images' term and our DFT code the bands. Our own scripts find the share and the function's level and spread, and take spin–orbit coupling and off-mesh edges from a simpler hybrid.", "caveats": ["With r²SCAN's permittivity in place of a hybrid's, this version's gaps lay 0.1 eV under the published method's on average in 16 solids, and 0.3 eV under at most.", "Our PAW files hold the 4f electrons of Er in the core, as those of a trivalent ion, so its 4f moments and levels are left out unless a method treats that shell by name."]}, "notes": ["The crystal as relaxed in r²SCAN was calculated, with no atom moved, in a hybrid based on PBE whose share of exact exchange changes smoothly with the distance between electrons, from one value to another, and is half-way at 1.3 Å. That distance, set by a range parameter of 0.2 per bohr, is held fixed. Quantum ESPRESSO and Wannier90 tuned the share, and our DFT code gave the bands.", "The 4f electrons of Er are held in the core, so this is the gap between the other bands, and any 4f level inside it is missed. The hybrid's stated error wasn't measured on such crystals.", "Our DFT code can't include spin–orbit coupling with that core."], "values": {"band_gap_by_the_optimally_tuned_hybrid_in_eV": 4.25, "excess_of_the_least_direct_gap_over_the_band_gap_by_the_optimally_tuned_hybrid_in_eV": 0.02, "tuned_share_of_exact_exchange_at_short_range_in_%": 35.6, "spread_of_the_Wannier_function_that_it's_tuned_on_in_Å²": 2.16}, "structure": {"cell": {"a": 19.251, "b": 10.324, "c": 12.657}, "sites": [["Ba", "4c", 0, 0.117, 0.25], ["Ba", "8d", 0.2269, 0.2103, 0.6086], ["Er", "8d", 0.0731, 0.3721, 0.8874], ["P", "8d", 0.102, 0.495, 0.14], ["P", "8d", 0.131, 0.0643, 0.9514], ["S", "8d", 0.0159, 0.3881, 0.0984], ["S", "8d", 0.0321, 0.1217, 0.9152], ["S", "8d", 0.068, 0.3209, 0.6706], ["S", "8d", 0.1472, 0.0709, 0.1125], ["S", "8d", 0.1499, 0.1138, 0.3938], ["S", "8d", 0.1512, 0.4339, 0.2701], ["S", "8d", 0.1666, 0.4955, 0.5138], ["S", "8d", 0.191, 0.2106, 0.8854]], "relaxed_in": "r²SCAN", "starting_structure": "a measured one from the Crystallography Open Database"}, "notes_on_the_results": {"notes": ["At long range the share is 21.1%, the inverse of the electronic permittivity, which by perturbation theory in r²SCAN is 4.74, the mean of the principal values 4.58, 4.74 and 4.90.", "The share at short range was tuned on a Wannier function of the topmost isolated valence bands (44 per formula unit). Of the functions nearest to S, which make up 99% of the levels near the valence top, it had the highest mean level in a first trial. Its centre is at S, and its spread is 2.16 Å².", "In exact theory, taking an electron out of the highest filled level costs just that level's depth. A solid's bands are too spread out to show whether a hybrid obeys this, so it is asked of the function. In a cell of 100 atoms, with 0.28 eV added for the hole's periodic images, taking the electron out cost 0.16 eV more than the depth at a share of 28%, and 0.01 eV more than the depth at a share of 35%. A straight line through those gives the tuned share, 35.6%. An error of a tenth in the images' term would move that by 1.3 points.", "Band gap in the tuned hybrid, without spin–orbit coupling: 4.25 eV, indirect, from Γ to a point near k = (0.04, 0.21, 0.22). At their nearest, the two edges' k-points lie 0.17 Å⁻¹ apart. The least direct gap is 4.27 eV, at a point near k = (0, 0, 0.17). Here k is in the reciprocal axes of the conventional cell."]}, "run_times": {"this_calculation": ["Our DFT code, r²SCAN DFPT permittivity and Born charges with their ground state (100 atoms, 8 k-points, 48-point k-mesh for the field's response in a reduced basis): 28 min on 32 vCPUs (AMD EPYC).", "pydefect, image-charge correction: 3 s on 4 vCPUs (AMD EPYC).", "Our DFT code, PBE-based global hybrid single point with band energies (100 atoms, 2 k-points, bands at 2 k-points): 70 min on 32 vCPUs (AMD EPYC).", "Our DFT code, range-separated hybrid single point (100 atoms, 2 k-points): 13 min on 32 vCPUs (AMD EPYC)."]}}